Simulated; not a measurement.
{"formula": "BaGeSi", "space_group": "Pmmm", "property": "plasma frequency and Fermi velocity", "method": {"name": "r²SCAN", "program": "The DFT code and BoltzTraP2 26.3.1", "known_error": "In our tests on 28 metals, its plasma frequencies missed the measured ones by 13% in the median and were mostly too high, most of all in the magnets Fe and FeSn, at 1.7 and 2.6 times the measured."}, "notes": ["BoltzTraP2 interpolated the bands from 216 irreducible k-points. The sums over the Fermi surface are at 300 K, without spin–orbit coupling. The plasma frequency is Drude's, unscreened. All electrons are taken to have one mean free path λ, which isn't calculated. Correlations that make electrons heavier are left out."], "caution": "The crystal's structure or ground state is in some doubt; see the notes after the results.", "values": {"plasma_frequency_eV": 3.43, "rms_fermi_velocity_1e5_m_per_s": 6.07, "resistivity_times_mean_free_path_1e-16_ohm_m2": 26.5, "lowest_plasma_frequency_eV": 2.52, "highest_plasma_frequency_eV": 4.01, "resistivity_times_mean_free_path_along_best_axis_1e-16_ohm_m2": 18.9, "resistivity_times_mean_free_path_along_worst_axis_1e-16_ohm_m2": 42.5}, "structure": {"cell": {"a": 4.05, "b": 4.942, "c": 8.437}, "sites": [["Ba", "1a", 0, 0, 0], ["Ba", "1d", 0.5, 0, 0.5], ["Ge", "2r", 0, 0.5, 0.2986], ["Si", "2t", 0.5, 0.5, 0.1394]], "relaxed_in": "r²SCAN", "starting_structure": "a calculated one from the Alexandria database"}, "ground_state": {"method": "r²SCAN", "program": "dft", "energy_above_hull_meV_per_atom": 65, "magnetic_order": "none"}, "notes_on_the_results": {"notes": ["The plasma frequency is 4.01 eV along a, 3.58 along c and 2.52 along b, with a root mean square of 3.43. On their own k-mesh, these sums have 0.34 states per eV and atom at the Fermi level.", "The resistivity times λ is 18.9 × 10⁻¹⁶ Ω m² along a, 27.1 along c and 42.5 along b, with a harmonic mean of 26.5.", "The remaining notes are on the crystal's structure and ground state.", "Another structure of this formula, one from the Materials Project in space group P2_13, lies 18 meV per atom below the crystal."]}, "run_times": {"this_property": ["r²SCAN single point with band energies (6 atoms, 252 k-points, bands at 92 k-points): 13 s on 4 vCPUs (AMD EPYC).", "r²SCAN single point with band energies, 2 runs (6 atoms, 252 k-points): 7 s (bands at 216 k-points) and 7 s (bands at 320 k-points) on 16 vCPUs (AMD EPYC).", "BoltzTraP2, band interpolation and Boltzmann transport, 2 runs (6 atoms, 4 bands): 5 s (92 irreducible k-points) and 5 s (216 irreducible k-points) on 4 vCPUs (AMD EPYC).", "Together these used 5.3 vCPU-minutes."]}}